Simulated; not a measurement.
{"film": "amorphous SiO₂ of low density", "guest": "Tl", "method": "Plane-wave PAW DFT in our DFT code, at Γ, in fixed periodic cells with one added atom of the guest. Many starts were proposed by a learned potential, and r²SCAN found every structure here, with a cutoff of 330 eV, coarse grids and a held total spin. Energies are single points at those structures, with a free spin and the program's search for lower electronic states, in r²SCAN, r²SCAN+rVV10 and PBEsol at 570 eV, and in HSE06 and DD-PBE0 at 510 eV. (The cutoffs are smooth, and the program's warnings quote their upper ends, 10% higher.) Another method may prefer another site, spin or path than r²SCAN's. DD-PBE0 is PBE0 with 1/ε∞ of exact exchange, here 0.51. A full shell with a wide gap was tested for a magnetic state only in r²SCAN. There is no spin–orbit coupling, and no thermal or zero-point term. A cell's highest filled and lowest empty Kohn–Sham levels are given where they lie at the guest, shifted for its images, which can put them outside the gap.", "cells": "The film is modelled by 5 periodic cells, with no surface, which were chosen from 12 for a low energy and a wide gap. Each was built from chosen groups, with no dangling bond, by Wooten, Winer and Weaire's bond switching on our own rough springs, at a chosen 1.8 g/cm³, so its chemistry is assumed, and a deposited film has more defects. The learned potential PET-MAD-S 1.6 then relaxed each, with or without a brief anneal, and kept whichever of 60 or more local disturbances lowered it, and r²SCAN+rVV10 relaxed it to zero stress. This record uses 2 of them.", "check_against_measurements": "We found no measured energy of solution or charge level to check these against. Ten ions' bonds in silica, two silicate glasses and As₂Se₃ were a mean of 3.7% from those in X-ray absorption, and mostly too long, which missed our mark of 3%. The measured ions have compensating charges nearby, which these lack, and six are in a glass of another composition.", "known_errors": "Cells scatter by a median 0.14 eV, and in 10 trials another seed's first search moved the stablest energy by a mean of 0.15 eV (each about 6% of a typical one), and at worst by 0.65 eV. In cells four times as large, 9 energies at charge +1 moved by a mean of 0.02 eV (about 1%), 16 at +2 by 0.10 eV (2%), and 10 at higher charges by 0.25 eV (5%), and at worst by 0.53 eV. About a tenth of charged sites have a potential that is centred away from the guest, and can be further off. VASP's r²SCAN, at the same structures, differed from 21 energies of solution by a mean of 0.04 eV (1.5%). A search twice as hard found a site over 0.1 eV lower for 16 of 81 charges, and ended that much higher for 3. Real films have rarer and deeper sites, and other defects, than a few small cells do, and their density may differ.", "film_alone": {"atoms_in_a_cell": {"Si": 36, "O": 72}, "density_g_per_cm3": 1.97, "r²SCAN_permittivity_at_Γ_as_a_median_of_three_cells": {"static": 3.31, "optical": 1.98}, "gap_at_Γ_eV": {"r²SCAN": 6.48, "r²SCAN+rVV10": 6.36, "PBEsol": 5.73, "HSE06": 7.53, "DD-PBE0": 10.99}}, "definitions": "An energy of solution is that of moving one atom from its own crystal (hcp Tl, relaxed in each semilocal method on a dense mesh), or from the vacuum, to the lowest site found in a cell. Any electrons go to or from the middle of that method's gap. A real contact sets another Fermi level, and each eV higher adds the charge × 1 eV, so a negative energy needn't mean that the metal dissolves. A charge is the whole cell's, and needn't be the guest's oxidation state. Its images are corrected by Kumagai and Oba's scheme. Charges from 0 to +2 were tried. A learned potential relaxed over 100 starts in a cell, in its voids and its bonds, and at each charge r²SCAN relaxed the lowest few and some others. The guest replaces no atom, so a slow reaction with the film could end lower. A charge has values only if r²SCAN leaves no loose electron, hole or spin in the film in at least half of the cells, though the film's own bonds may take up or give a pair of electrons. A level under 0 or over the gap lies in a band. Two of the film's atoms count as bonded up to 0.33 Å over their covalent radii's sum, unless both are Si, Ge, B or P and they share two or more N, O or C neighbours. A bond is listed as broken or made only if their distance also changes by over 0.5 Å, and a metal's contacts with metals, Si or Ge aren't listed.", "stablest_charge_at_mid-gap": {"r²SCAN": "+1", "r²SCAN+rVV10": "+1", "PBEsol": "+1", "HSE06": "+1", "DD-PBE0": "+1"}, "its_mean_energy_of_solution_eV": {"from_its_crystal": {"r²SCAN": -0.03, "r²SCAN+rVV10": -0.08, "PBEsol": 0.2}, "from_the_free_atom": {"r²SCAN": -2.11, "r²SCAN+rVV10": -2.43, "PBEsol": -2.18, "HSE06": -2.26, "DD-PBE0": -2.66}}, "references'_moments_μB": {"the_free_atom": 1.0}, "mean_charge_levels_over_the_valence_edge_eV": {"r²SCAN": {"+1/0": 5.01}, "r²SCAN+rVV10": {"+1/0": 4.96}, "PBEsol": {"+1/0": 4.75}, "HSE06": {"+1/0": 5.95}, "DD-PBE0": {"+1/0": 8.12}}, "methods_agree_on": {"the_stablest_charge": true, "the_sign_from_its_crystal": false, "the_sign_from_the_free_atom": true}, "by_charge": {"0": {"mean_from_its_crystal_eV": {"r²SCAN": 1.74, "r²SCAN+rVV10": 1.7, "PBEsol": 2.09}, "mean_from_the_free_atom_eV": {"r²SCAN": -0.34, "r²SCAN+rVV10": -0.65, "PBEsol": -0.29, "HSE06": -0.08, "DD-PBE0": -0.04}, "r²SCAN_lowest_sites": {"cell 1": {"from_its_crystal_eV": 1.73, "film's_bonds_changed": "none", "neighbours_Å": "none (the nearest is O at 3.12)", "guest's_Bader_charge_e": 0.14, "cell's_moment_μB": 1.0, "guest's_Hirshfeld_moment_μB": 0.68, "highest_filled_level": {"over_the_film's_valence_edge_eV": 5.63, "share_on_the_guest": 0.65}, "lowest_empty_level": {"over_the_film's_valence_edge_eV": 6.42, "share_on_the_guest": 0.56}, "atoms_within_3.6_Å_of_the_guest_xyz": "O 3.11 -0.13 -0.22; O -1.97 -1.15 2.40; O -2.79 2.23 0.31; O 1.61 -2.89 1.42"}, "cell 2": {"from_its_crystal_eV": 1.76, "film's_bonds_changed": "none", "neighbours_Å": "none (the nearest is O at 3.22)", "guest's_Bader_charge_e": 0.15, "cell's_moment_μB": 1.0, "guest's_Hirshfeld_moment_μB": 0.71, "highest_filled_level": {"over_the_film's_valence_edge_eV": 5.58, "share_on_the_guest": 0.66}, "atoms_within_3.6_Å_of_the_guest_xyz": "O -2.17 2.23 -0.83; O 2.40 2.16 0.28; O -3.27 -0.24 -0.34"}}}, "+1": {"mean_from_its_crystal_eV": {"r²SCAN": -0.03, "r²SCAN+rVV10": -0.08, "PBEsol": 0.2}, "mean_from_the_free_atom_eV": {"r²SCAN": -2.11, "r²SCAN+rVV10": -2.43, "PBEsol": -2.18, "HSE06": -2.26, "DD-PBE0": -2.66}, "r²SCAN_lowest_sites": {"cell 1": {"from_its_crystal_eV": -0.04, "charge_correction_in_that_eV": 0.49, "film's_bonds_changed": "none", "neighbours_Å": "none (the nearest is O at 2.85)", "guest's_Bader_charge_e": 0.9, "cell's_moment_μB": 0, "lowest_empty_level": {"over_the_film's_valence_edge_eV": 4.66, "share_on_the_guest": 0.71}, "atoms_within_3.6_Å_of_the_guest_xyz": "O 1.68 -2.25 0.45; O -1.95 -1.70 1.30; O 1.42 0.71 -2.43; O 1.25 -1.73 -2.03; O -2.04 -2.62 -1.05; Si 2.04 -2.75 -1.05"}, "cell 2": {"from_its_crystal_eV": -0.01, "charge_correction_in_that_eV": 0.47, "film's_bonds_changed": "none", "neighbours_Å": "none (the nearest is O at 2.87)", "guest's_Bader_charge_e": 0.9, "cell's_moment_μB": 0, "lowest_empty_level": {"over_the_film's_valence_edge_eV": 4.64, "share_on_the_guest": 0.68}, "atoms_within_3.6_Å_of_the_guest_xyz": "O -1.09 2.62 -0.40; O -2.39 1.13 1.18; O 2.60 1.42 -0.16; O -0.91 -2.46 -1.77; O 1.67 -2.65 -1.11; O 2.15 1.06 2.32"}}}}, "charges_with_no_value": {"+2": "In r²SCAN a hole lies in the film, or in a new bond between its anions, in most or all of the cells."}, "run_times": ["the guest's starting places, by geometry alone, 2 runs: 9 to 11 s each on 4 vCPUs (AMD EPYC 9755).", "relaxations with a learned potential, and not DFT, 12 runs (109 atoms): 2 to 24 s each on one shared H100.", "relaxations at each charge, in r²SCAN at the searches' cutoff, in our DFT code, 2 runs (109 atoms): 69 to 70 s each on one H100.", "single points in r²SCAN, then r²SCAN+rVV10, then PBEsol, with the search for lower states, in our DFT code, 6 runs (108 to 109 atoms): 68 to 222 s each on 8 vCPUs (AMD EPYC, AMD EPYC 9755, Intel Xeon).", "single points in HSE06, then DD-PBE0, with the search for lower states, in our DFT code, 2 runs (108 atoms): 13 to 14 s each on one H200.", "single points in HSE06, then DD-PBE0, with the search for lower states, in our DFT code, 4 runs (109 atoms): 20 to 48 s each on one H100.", "relaxations of the film with the guest taken out, in r²SCAN at the searches' cutoff, in our DFT code, 2 runs (108 atoms): 57 to 88 s each on 4 vCPUs (AMD EPYC 9755).", "the free atom in r²SCAN, in our DFT code (1 atoms): 1,729 s on 8 vCPUs (Intel Xeon).", "the free atom in r²SCAN+rVV10, in our DFT code (1 atoms): 663 s on 8 vCPUs (AMD EPYC).", "the free atom in PBEsol, in our DFT code (1 atoms): 1,357 s on 8 vCPUs (Intel Xeon).", "the free atom in HSE06, in our DFT code (1 atoms): 475 s on 8 vCPUs (Intel Xeon).", "the free atom in DD-PBE0, in our DFT code (1 atoms): 440 s on 8 vCPUs (AMD EPYC 9755).", "the guest's own crystal, relaxed in r²SCAN, in our DFT code (2 atoms): 27 s on 8 vCPUs (AMD EPYC).", "the guest's own crystal, relaxed in r²SCAN+rVV10, in our DFT code (2 atoms): 35 s on 8 vCPUs (Intel Xeon).", "the guest's own crystal, relaxed in PBEsol, in our DFT code (2 atoms): 21 s on 8 vCPUs (Intel Xeon)."]}